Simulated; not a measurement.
{"formula": "C18H2BrClF10", "space_group": "P-1", "property": "Bader charges", "method": {"name": "r²SCAN+rVV10, with Bader's analysis of the density", "program": "our DFT code", "known_error": "In our tests on over 100 crystals, our DFT code's and VASP's mean charges of an element differed by 0.01 e in the median, and by about 0.3 e at most, in perchlorates, where our DFT code's match a calculation with all the electrons."}, "notes": ["Sites are numbered by element in the order of the structure's list, and are given only where an element's atoms differ by 0.05 e or more.", "A Bader charge is not an oxidation state: in a salt it's usually smaller, and in an alloy it also counts how the atoms share the space.", "Our own script averages the atoms' charges, and gives any maximum of the density on a bond between two like atoms of a non-metal or metalloid to those atoms.", "The remaining notes are on the crystal's structure and ground state.", "In a crystal of molecules, the gap in r²SCAN+rVV10 was typically 35 to 45% narrower than by G₀W₀ in our tests."], "values": {"mean_charges_e": {"C": 0.37, "H": 0.1, "Br": -0.05, "Cl": -0.19, "F": -0.67}, "charges_of_unlike_sites_e": {"C1": 0.05, "C2": 0.09, "C3": 0.06, "C4": -0.09, "C5": 0.06, "C6": 0.62, "C7": 0.63, "C8": 0.1, "C9": 0.04, "C10": 0.1, "C11": 0.65, "C12": 0.66, "C13": 0.6, "C14": 0.59, "C15": 0.64, "C16": 0.63, "C17": 0.66, "C18": 0.64}, "mean_basin_volumes_Å3": {"C": 8.7, "H": 6.5, "Br": 35.2, "Cl": 27.2, "F": 15.6}}, "structure": {"cell": {"a": 7.217, "b": 9.154, "c": 12.706, "alpha": 102.23, "beta": 91.82, "gamma": 97.23}, "sites": [["C", "2i", 0.0142, 0.2264, 0.4521], ["C", "2i", 0.0167, 0.8724, 0.7396], ["C", "2i", 0.0766, 0.2293, 0.3499], ["C", "2i", 0.1403, 0.874, 0.5367], ["C", "2i", 0.1716, 0.9745, 0.7277], ["C", "2i", 0.1929, 0.205, 0.8779], ["C", "2i", 0.224, 0.4498, 0.2798], ["C", "2i", 0.2391, 0.3387, 0.3383], ["C", "2i", 0.2342, 0.974, 0.625], ["C", "2i", 0.2707, 0.0815, 0.8224], ["C", "2i", 0.2865, 0.3049, 0.9667], ["C", "2i", 0.3771, 0.5508, 0.2671], ["C", "2i", 0.4141, 0.336, 0.3866], ["C", "2i", 0.4467, 0.0611, 0.8597], ["C", "2i", 0.4618, 0.2808, 1.0018], ["C", "2i", 0.4315, 0.5629, 0.6241], ["C", "2i", 0.4574, 0.8415, 0.0513], ["C", "2i", 0.4504, 0.4551, 0.684], ["H", "2i", 0.0842, 0.3049, 0.5221], ["H", "2i", 0.3551, 0.0517, 0.615], ["Br", "2i", 0.2245, 0.8704, 0.397], ["Cl", "2i", 0.0613, 0.1251, 0.1332], ["F", "2i", 0.025, 0.2304, 0.8455], ["F", "2i", 0.0588, 0.4625, 0.2356], ["F", "2i", 0.2101, 0.4225, 0.0184], ["F", "2i", 0.2653, 0.5679, 0.5769], ["F", "2i", 0.289, 0.8628, 0.017], ["F", "2i", 0.3027, 0.3576, 0.6946], ["F", "2i", 0.3611, 0.6525, 0.2078], ["F", "2i", 0.4374, 0.2344, 0.4456], ["F", "2i", 0.4462, 0.6239, 0.9135], ["F", "2i", 0.4739, 0.0573, 0.1899]], "relaxed_in": "r²SCAN+rVV10", "starting_structure": "a measured one from the Crystallography Open Database"}, "ground_state": {"method": "r²SCAN+rVV10", "program": "our DFT code", "energy_above_hull_meV_per_atom": 308, "magnetic_order": "none"}, "notes_on_the_results": {"notes": ["The basins leave out 4% of the cell, where the density is under 0.001 electrons per bohr³.", "The remaining notes are on the crystal's structure and ground state.", "Its volume ends 7% smaller than in the measured structure from which it began. The calculation leaves out thermal and zero-point expansion."]}, "run_times": {"this_property": ["Our DFT code, r²SCAN+rVV10 single point with Bader charges (64 atoms, 60 k-points): 88 s on 16 vCPUs (Intel Xeon)."]}}